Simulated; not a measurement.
{"formula": "Au2AgAl", "space_group": "P4/mmm", "property": "orbital make-up of the electronic states", "method": {"name": "r²SCAN, with Löwdin's projections of the states", "program": "our DFT code", "known_error": "In our tests on 61 crystals, our DFT code and VASP agreed within 0.05 eV on a centre and 1 point on a share nine times in ten, but another choice of orbitals often changes a share by 10 to 60% of itself, and typically moves a centre by 0.1 eV, or by 0.3 for an early metal's d and 0.7 for a metal's p."}, "notes": ["Our DFT code projects the states on free atoms' orbitals, made orthogonal by Löwdin's method, and our own script averages over energy, so counts and shares are approximate.", "A shell's centre is the mean energy of the middle 80% of its filled states, over all its element's atoms, and its marks are the means around their 10% and 90% points. Its count includes its share of the bonds, so a formally empty shell has one too.", "Energies are from the Fermi level, and states are counted down to −12 eV, or −17 for Al 3p. A shell may have gaps between its marks, so its centre is a mean and needn't be a level. Weight in a distant band can pull a mark far out, and the centre too.", "Densities of states are of both spins, and are converged to about 5%, except beside narrow peaks and in dips. Those at the Fermi level are averaged over about 0.1 eV, so beside a steep edge they take in its tail.", "These states are calculated without spin–orbit coupling, which would split Au 5d."], "caution": "Some of these results are doubtful; see the notes after them.", "structure": {"cell": {"a": 3.107, "c": 6.908}, "sites": [["Au", "2g", 0, 0, 0.2786], ["Ag", "1c", 0.5, 0.5, 0], ["Al", "1d", 0.5, 0.5, 0.5]], "relaxed_in": "r²SCAN", "starting_structure": "a calculated one from the Alexandria database"}, "values": {"filled_shells": {"Au 5d": {"electrons_per_atom": 9.7, "centre_eV": -5.4, "lower_mark_eV": -7.0, "upper_mark_eV": -3.5}, "Ag 4d": {"electrons_per_atom": 9.9, "centre_eV": -4.63, "lower_mark_eV": -6.3, "upper_mark_eV": -3.5}, "Al 3p": {"electrons_per_atom": 2.5, "centre_eV": -5.06, "lower_mark_eV": -8.9, "upper_mark_eV": -0.9}}, "states_at_the_fermi_level_per_eV_per_atom": 0.25, "mean_states_per_eV_per_atom_in_ranges_from_the_fermi_level": {"−1.5 to 0 eV": 0.27, "−0.3 to 0 eV": 0.25, "0 to 0.3 eV": 0.25, "0 to 1.5 eV": 0.25}, "shares_at_the_fermi_level_percent": {"Al 3p": 27, "Au 5d": 15, "Ag 4d": 4, "the rest": 54}, "states_at_the_fermi_level_per_eV_per_atom_of_its_element": {"Au 5d": 0.072, "Ag 4d": 0.044, "Al 3p": 0.27}}, "ground_state": {"method": "r²SCAN", "program": "our DFT code", "energy_above_hull_meV_per_atom": 13, "magnetic_order": "none"}, "notes_on_the_results": {"notes": ["Within 1.5 eV of the Fermi level the density of states, per eV and atom and averaged over about 0.1 eV, is highest (0.31) at +1.45 eV. Within 1.5 eV of the Fermi level it is lowest (0.23) at +0.80 eV.", "The rest of the states lies in shells that aren't named, such as most elements' outer s, or in no orbital, as between the atoms. At the Fermi level it is so large that the named shells are a poor description. Most metals' empty p shells aren't projected on, so their neighbours' counts and shares take in part of that weight.", "The remaining notes are on the crystal's structure and ground state.", "Learned potentials relaxed some other structures of this formula and put them higher, and DFT didn't calculate them, so one may still be lower."]}, "run_times": {"this_property": ["Our DFT code, r²SCAN single point with density of states (4 atoms, 605 k-points, 4,410-point k-mesh for the density of states): 19 s on 4 vCPUs (AMD EPYC)."]}}